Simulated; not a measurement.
{"formula": "CoP", "space_group": "Cmc2_1", "property": "band gap", "method": {"name": "HSE06, without phonons or spin–orbit coupling, but for the values that name the coupling", "program": "dft", "known_error": "In our tests on eight compounds of Cr, Fe, Co or Ni without moments, HSE06's gap was always wider than the measured one, by 0.5 to 2.3 eV, about as much as it lay above plain r²SCAN's."}, "notes": ["If this gap lies between the filled and the empty d levels of Co, HSE06 may overstate it, since in pyrite it sets such levels over 1 eV farther apart than GW does (Zhang and Jiang, 2021, Front. Chem. 9, 747972).", "HSE06's band edges were sought on its k-mesh, at points where the ground state's bands lie at or near their edges, and where its own levels pointed to a narrower gap. So a place that symmetry doesn't fix is usually taken from those bands, and is only rough.", "The change that spin–orbit coupling makes to the gap is from HSE06 made self-consistent with it.", "Coordinates of k are in the reciprocal axes of the conventional cell.", "The remaining notes are on the crystal's structure and ground state.", "r²SCAN puts the magnetic metals Cr, Fe and Co too low in energy beside many of their compounds, so one that has been made can seem unstable, most of all where that element is among its competing phases."], "structure": {"cell": {"a": 9.756, "b": 5.799, "c": 4.944}, "sites": [["Co", "4a", 0, 0.0408, 0], ["Co", "8b", 0.1395, 0.4438, 0.0316], ["P", "4a", 0, 0.3067, 0.3269], ["P", "8b", 0.1651, 0.1866, 0.7002]], "relaxed_in": "r²SCAN", "starting_structure": "a guess, made by putting other elements into another crystal's structure, and relaxing or resizing it with learned potentials"}, "values": {"band_gap_eV": 0.46, "gap_type": "indirect", "valence_top_at": "near k = (0.5, 0.5, 0.18)", "conduction_bottom_at": "near k = (0, 0.29, 0)", "least_direct_gap_eV": 0.56, "least_direct_gap_at": "near k = (0.26, 0.36, 0)", "band_gap_with_spin_orbit_eV": 0.44, "least_direct_gap_with_spin_orbit_eV": 0.55}, "ground_state": {"method": "r²SCAN", "program": "dft", "energy_above_hull_meV_per_atom": 42, "band_gap_eV": 0.0, "magnetic_order": "none"}, "notes_on_the_results": {"notes": ["The remaining notes are on the crystal's structure and ground state.", "The crystal lies 42 meV per atom above another structure of this formula, a measured one (COD 9008928) in space group Pnma."]}, "run_times": {"this_property": ["HSE06 single point with band energies, 5 runs (12 atoms, 126 k-points): from 24 s (bands at 1 k-point) to 55 s (bands at 11 k-points) on 16 vCPUs, summing to 3.7 min.", "r²SCAN+SOC single point with band energies (12 atoms, 192 k-points, with a search for the band edges over many further k-points): 41 s on 16 vCPUs (AMD EPYC).", "HSE06+SOC single point with band energies, 4 runs (12 atoms, 126 k-points): from 4.0 min (bands at 10 k-points) to 6.8 min (bands at 4 k-points) on 32 vCPUs, summing to 20 min.", "Together these used 12 vCPU-hours."]}}